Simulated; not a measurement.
{"formula": "V2In", "space_group": "I4/mmm", "property": "Bader charges", "method": {"name": "r²SCAN, with Bader's analysis of the density", "program": "our DFT code", "known_error": "In our tests on over 100 crystals, our DFT code's and VASP's mean charges of an element differed by 0.01 e in the median, and by about 0.3 e at most, in perchlorates, where our DFT code's match a calculation with all the electrons."}, "notes": ["A Bader charge is not an oxidation state: in a salt it's usually smaller, and in an alloy it also counts how the atoms share the space.", "Our own script averages the atoms' charges, and gives any maximum of the density on a bond between two like atoms of a non-metal or metalloid to those atoms.", "Electrons between the atoms, as in an electride, count as an atom's unless the density has a maximum there.", "The remaining notes are on the crystal's structure and ground state.", "r²SCAN can give a metal moments that are too large, or that the real one lacks, and can choose the wrong order."], "values": {"mean_charges_e": {"V": 0.29, "In": -0.58}, "mean_basin_volumes_Å3": {"V": 13.8, "In": 21.5}}, "structure": {"cell": {"a": 3.242, "c": 9.335}, "sites": [["V", "4e", 0, 0, 0.3128], ["In", "2a", 0, 0, 0]], "relaxed_in": "r²SCAN", "starting_structure": "a calculated one from the Alexandria database"}, "ground_state": {"method": "r²SCAN", "program": "our DFT code", "energy_above_hull_meV_per_atom": 22, "magnetic_order": "antiferromagnetic"}, "run_times": {"this_property": ["Our DFT code, r²SCAN single point with Bader charges (3 atoms, 4,000 k-points, spin-polarised): 97 s on 4 vCPUs (AMD EPYC)."]}}